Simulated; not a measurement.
{"formula": "BaCa2Pt2", "space_group": "Cmc2_1", "property": "relaxed structure and formation energy", "method": {"name": "r²SCAN", "program": "our DFT code", "known_error": "On alloys and other crystals with few anions or none in our tests, it missed measured formation enthalpies by 0.05 eV per atom and volumes by 1.5% on average. Its competing phases and elements may have used any of our builds. Put on one zero, their energies agreed within 0.13 meV per atom in nine of ten, but about one magnetic run in fifty ended in another state."}, "notes": ["A learned potential took the relaxation's first steps, and DFT finished it. No distortion of lower symmetry was looked for, except any that an order of spins or orbitals brings, so the crystal may be unstable against one.", "The values with spin–orbit coupling rest on a further run, with no atom moved. All the others leave it out. In our tests on six compounds, our DFT code and VASP differed by 0.01 eV per atom on average in the coupling's effect on the formation energy.", "The hull is built from a list of measured and predicted phases of these elements, in the same method. Most of those were relaxed by a learned potential and then loosely by DFT, which in a few left the potential's cell as it was.", "In our tests the cohesive energies of 22 transition metals missed by 0.4 eV per atom on average, and a compound carries its elements' errors in proportion.", "The states at the Fermi level are averaged over about 0.1 eV.", "A label such as Ca1 counts that element's sites, in the structure's order.", "The formation energy is relative to bcc Ba, fcc Ca and fcc Pt."], "structure": {"cell": {"a": 4.514, "b": 13.803, "c": 9.043}, "sites": [["Ba", "4a", 0, 0.0939, 0], ["Ca", "4a", 0, 0.1853, 0.3855], ["Ca", "4a", 0, 0.3871, 0.1503], ["Pt", "4a", 0, 0.2538, 0.6951], ["Pt", "4a", 0, 0.4373, 0.8289]], "relaxed_in": "r²SCAN", "before_relaxation": {"source": "a calculated one from the Alexandria database", "space_group": "Cmc2_1", "cell": {"a": 4.51, "b": 13.926, "c": 9.133}, "sites": [["Ba", "4a", 0, 0.0937, 0], ["Ca", "4a", 0, 0.1859, 0.3845], ["Ca", "4a", 0, 0.3866, 0.1498], ["Pt", "4a", 0, 0.2545, 0.6924], ["Pt", "4a", 0, 0.4385, 0.8287]]}}, "values": {"formation_energy_eV_per_atom": -0.824, "energy_above_hull_meV_per_atom": 51, "cohesive_energy_eV_per_atom": 4.34, "band_gap_eV": 0.0, "states_at_fermi_level_per_eV_per_atom": 0.29, "unenhanced_sommerfeld_coefficient_mJ_per_K2_per_mol_of_atoms": 0.68, "density_g_per_cm3": 7.16, "volume_Å3_per_atom": 28.17, "magnetic_order": "none", "formation_energy_with_spin_orbit_eV_per_atom": -0.778, "band_gap_with_spin_orbit_eV": 0.0, "states_at_fermi_level_with_spin_orbit_per_eV_per_atom": 0.31, "dimensions_of_bonding": 3, "is_polar": true, "nearest_neighbours_Å": {"Pt–Pt": 2.81, "Ca–Pt": 2.87, "Ba–Pt": 3.49}, "neighbours": {"Ba": "7 Pt at 3.49 to 3.76 Å and 8 Ca at 3.71 to 3.99 Å", "Ca1": "5 Pt (2 at 2.87 and 3 at 2.96 Å), 3 Ca (2 at 3.44 and 1 at 3.50 Å) and 4 Ba (1 at 3.71, 2 at 3.93 and 1 at 3.99 Å)", "Ca2": "4 Pt (1 at 2.91, 1 at 2.99 and 2 at 3.01 Å), 3 Ca (2 at 3.44 and 1 at 3.50 Å) and 4 Ba (2 at 3.88 and 2 at 3.89 Å)", "Pt1": "1 Pt at 2.81 Å, 5 Ca (3 at 2.96 and 2 at 3.01 Å) and 3 Ba (1 at 3.53 and 2 at 3.55 Å)", "Pt2": "1 Pt at 2.81 Å, 4 Ca (2 at 2.87, 1 at 2.91 and 1 at 2.99 Å) and 4 Ba (2 at 3.49 and 2 at 3.76 Å)"}, "lowest_mixture_of_other_formulas": [{"formula": "Ca3Pt2", "space_group": "R-3", "share_of_atoms": 0.5, "formation_energy_eV_per_atom": -0.911, "structure_is_from": "the Materials Project"}, {"formula": "Ba2Ca3Pt4", "space_group": "P2_1/c", "share_of_atoms": 0.3, "formation_energy_eV_per_atom": -0.916, "structure_is_from": "Alexandria"}, {"formula": "Ba2Pt", "space_group": "R-3m", "share_of_atoms": 0.2, "formation_energy_eV_per_atom": -0.723, "structure_is_from": "Alexandria"}], "energy_above_that_mixture_meV_per_atom": 51}, "notes_on_the_results": {"notes": ["Another structure of this formula, one built by analogy with a form of Ca₂MgPt₂, in space group Immm, lies 101 meV per atom above the crystal.", "No lower state came from starting with parallel spins.", "It has no gap, as the valence and conduction bands overlap, by at least 0.34 eV.", "With spin–orbit coupling it has no gap, as the valence and conduction bands overlap by at least 0.34 eV. Without it there is none, as they overlap by at least 0.34 eV. The two overlaps come from different k-points, so a change in them needn't all be the coupling's."]}, "run_times": {"relaxation_and_ground_state": ["The learned potential PET-MAD, first guess at the structure, which DFT may not use (10 atoms): 14 s on 4 vCPUs (AMD EPYC).", "Our DFT code, r²SCAN single point, 5 runs (10 atoms): from 21 s (120 k-points, light settings) to 57 s (324 k-points) on 4 vCPUs (Intel Xeon), summing to 3.3 min.", "Our DFT code, r²SCAN relaxation (10 atoms, 144 k-points, 5 steps): 20 s on 16 vCPUs (Intel Xeon).", "Our DFT code, r²SCAN single point with band energies, 2 runs (10 atoms, 144 k-points): 36 s (bands at 166 k-points) and 55 s (bands at 503 k-points) on 16 vCPUs (Intel Xeon).", "Our DFT code, r²SCAN single point with band energies (10 atoms, 144 k-points, bands at 42 k-points): 54 s on 4 vCPUs (Intel Xeon).", "Our DFT code, r²SCAN single point with density of states (10 atoms, 96 k-points, 768-point k-mesh for the density of states): 22 s on 16 vCPUs (Intel Xeon).", "Our DFT code, r²SCAN+SOC single point with density of states (10 atoms, 96 k-points, 768-point k-mesh for the density of states): 88 s on 16 vCPUs (Intel Xeon).", "Our DFT code, r²SCAN+SOC single point with band energies (10 atoms, 96 k-points, bands at 14 k-points): 33 s on 16 vCPUs (Intel Xeon).", "Together these used 85 vCPU-minutes."]}}